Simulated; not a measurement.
{"formula": "Ca5Sb2As2", "space_group": "Cmce", "property": "spin–orbit splittings at the band edges", "method": {"name": "r²SCAN with spin–orbit coupling", "program": "dft", "known_error": "In our tests on 11 semiconductors with no atom heavier than tellurium, r²SCAN's split-off energies were typically 5% under the measured ones (in Carrier and Wei, arXiv:cond-mat/0403409), while its gaps are usually too narrow, and its spin splittings have had only one test against measurement (Sakano et al., arXiv:1205.3005)."}, "notes": ["The bands, and so the gap, were made self-consistent with spin–orbit coupling, with no atom moved.", "The crystal has an inversion, which with time reversal keeps every level twofold, so no band's spins are split.", "Coordinates of k are in the reciprocal axes of the conventional cell."], "caution": "The crystal's structure or ground state is in some doubt; see the notes after the results.", "values": {"r²SCAN_gap_without_the_coupling_eV": 0.46, "r²SCAN_gap_with_the_coupling_eV": 0.46, "valence_top_at": "zone-boundary point k = (1, 0, 0)", "conduction_bottom_at": "near k = (0.01, 0.01, 0.47)", "valence_spin_splitting_meV": 0, "valence_spin_splitting_coefficient_α_eV_Å": 0, "conduction_spin_splitting_meV": 0, "conduction_spin_splitting_coefficient_α_eV_Å": 0}, "structure": {"cell": {"a": 15.677, "b": 7.915, "c": 7.961}, "sites": [["Ca", "4a", 0, 0, 0], ["Ca", "16g", 0.1527, 0.171, 0.3383], ["Sb", "8f", 0, 0.1252, 0.626], ["As", "8d", 0.198, 0, 0]], "relaxed_in": "r²SCAN+rVV10", "starting_structure": "a guess, made by putting other elements into another crystal's structure, and relaxing or resizing it with learned potentials"}, "ground_state": {"method": "r²SCAN+rVV10", "program": "dft", "energy_above_hull_meV_per_atom": 0, "magnetic_order": "none"}, "notes_on_the_results": {"notes": ["Without the coupling, neither edge is a threefold level that lies clear of the other bands, so no split-off energy is given.", "The remaining notes are on the crystal's structure and ground state.", "In r²SCAN+rVV10, a gap as narrow as this crystal's is often half the real one, or less."]}, "run_times": {"this_property": ["r²SCAN single point, 2 runs (18 atoms): 11 s (3×3×3 k-mesh) and 25 s (90 k-points) on 4 vCPUs (AMD EPYC).", "r²SCAN single point with band energies, 6 runs (18 atoms, 48 k-points): from 8 s (bands at 15 k-points) to 24 s (bands at 78 k-points) on 16 vCPUs (AMD EPYC), summing to 91 s.", "r²SCAN+SOC single point with band energies (18 atoms, 36 k-points, with a search for the band edges over many further k-points): 28 s on 16 vCPUs (AMD EPYC).", "Together these used 34 vCPU-minutes."]}}